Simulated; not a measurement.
{"series": "Al(CH3CH(CH2)CH3)(N(CH3)2)* → Al(CH3CH(CH2)CH3)* + N(CH3)2* (CH3CH(CH2)CH3 is isobutyl, C4H9), on the clean faces of conductors", "what_changes": "the face", "about": "These values are gathered from the members' own records, and the series may have further members that aren't given here. A pair of members is compared in the methods that have both. The methods disagree on it if two put it in opposite orders, each by more than any stated margin, and it's otherwise too close to tell if one is within that margin. Signs are counted likewise. A percentage is null where the mean size is within the margin. Agreement between methods doesn't show that they're right.", "quantities": [{"quantity": "the reaction's energy, in eV", "methods_and_checks": ["Plane-wave PAW DFT. rev-vdW-DF2 made the structures and vibrations, from starts that learned potentials proposed, and r²SCAN+rVV10, optB88-vdW and RPBE are single points on those structures. optB88-vdW is close kin to rev-vdW-DF2, so their agreement shows little, and RPBE has no dispersion, so it binds large fragments too weakly. A star marks what is adsorbed. Each fragment is alone in its cell on a clean face, where a film that grows is crowded and rough. Energies are electronic, with no zero-point energy unless they say so. Against 9 binding energies of H, O and small molecules on Ru, Rh and Ir, derived from measurements, the mean absolute error was 0.33 eV (29% of the mean size) in rev-vdW-DF2, 0.49 (43%) in r²SCAN+rVV10, 0.33 (29%) in optB88-vdW and 0.29 (25%) in RPBE. In rev-vdW-DF2, all of them were too strong. RPBE's error is mostly that of NH₃ and two alkanes, which it binds too weakly or not at all. In rev-vdW-DF2, 7 differences between them of over 0.2 eV (0.61 on average) were 25% off, and 100% had the right sign. So rev-vdW-DF2 missed our pass mark (0.2 eV and 25%, with differences under 50% off and 85% right in sign). Trends between faces are barely tested. No measured case had a halogen, a precursor or a large ligand, or was on Mo or a compound. In all 26 whole reactions that were checked against tabulated enthalpies (of metal halides, carbonyls and RuO₄), all four methods put the way from the gaseous precursor to the film too far uphill, by a mean 1.6 to 1.9 eV a molecule (47% to 57% of the mean size). Their spread doesn't show this error, and how it's shared among the steps is unknown."], "members": [{"member": "Al₃Sc(111)", "rev-vdW-DF2": 0.38, "r²SCAN+rVV10": 0.32, "optB88-vdW": 0.4, "RPBE": 0.32}, {"member": "Al₃Ta(110)", "rev-vdW-DF2": 0.52, "r²SCAN+rVV10": 0.58, "optB88-vdW": 0.54, "RPBE": 0.4}, {"member": "Al₃Ti(110)", "rev-vdW-DF2": 0.25, "r²SCAN+rVV10": 0.25, "optB88-vdW": 0.28, "RPBE": 0.16}, {"member": "D0₂₃-ZrAl₃(110)", "rev-vdW-DF2": -0.02, "r²SCAN+rVV10": -0.03, "optB88-vdW": 0.03, "RPBE": -0.19}, {"member": "γ-TiAl(110)", "rev-vdW-DF2": 0.21, "r²SCAN+rVV10": 0.24, "optB88-vdW": 0.24, "RPBE": 0.16}], "agreement": {"margin": 0.05, "all methods but RPBE": {"on_each_member's_sign": {"agree": 4, "disagree": 0, "too_close_to_tell": 1}, "on_each_pair's_order": {"agree": 9, "disagree": 0, "too_close_to_tell": 1}}, "all methods": {"on_each_member's_sign": {"agree": 4, "disagree": 0, "too_close_to_tell": 1}, "on_each_pair's_order": {"agree": 9, "disagree": 0, "too_close_to_tell": 1}}, "r²SCAN+rVV10 against rev-vdW-DF2": {"on_each_member's_sign": {"agree": 4, "disagree": 0, "too_close_to_tell": 1}, "on_each_pair's_order": {"agree": 9, "disagree": 0, "too_close_to_tell": 1}, "mean_difference": 0.004, "mean_absolute_difference_as_percent_of_the_mean_size": 11.6, "mean_absolute_difference_in_changes_between_members_as_percent_of_their_mean_size": 22.4}, "optB88-vdW against rev-vdW-DF2": {"on_each_member's_sign": {"agree": 4, "disagree": 0, "too_close_to_tell": 1}, "on_each_pair's_order": {"agree": 9, "disagree": 0, "too_close_to_tell": 1}, "mean_difference": 0.03, "mean_absolute_difference_as_percent_of_the_mean_size": 10.9, "mean_absolute_difference_in_changes_between_members_as_percent_of_their_mean_size": 5.6}, "RPBE against rev-vdW-DF2": {"on_each_member's_sign": {"agree": 4, "disagree": 0, "too_close_to_tell": 1}, "on_each_pair's_order": {"agree": 9, "disagree": 0, "too_close_to_tell": 1}, "mean_difference": -0.098, "mean_absolute_difference_as_percent_of_the_mean_size": 35.5, "mean_absolute_difference_in_changes_between_members_as_percent_of_their_mean_size": 24.0}}}, {"quantity": "the barrier, as the rise from the reactants to the highest of them, the top and the products, in eV", "methods_and_checks": ["Plane-wave PAW DFT. rev-vdW-DF2 made the structures and vibrations, from starts that learned potentials proposed, and r²SCAN+rVV10, optB88-vdW and RPBE are single points on those structures. optB88-vdW is close kin to rev-vdW-DF2, so their agreement shows little, and RPBE has no dispersion, so it binds large fragments too weakly. A star marks what is adsorbed. Each fragment is alone in its cell on a clean face, where a film that grows is crowded and rough. Energies are electronic, with no zero-point energy unless they say so. Against 15 barriers of small molecules on Ru, Rh, Ir and NiAl, derived from measurements (three are those of functionals that match molecular beams, one of them RPBE), the mean absolute error was 0.41 eV (46% of the mean size) in rev-vdW-DF2, 0.50 (55%) in r²SCAN+rVV10, 0.35 (39%) in optB88-vdW and 0.16 (18%) in RPBE. On average rev-vdW-DF2 put the 7 from the gas 0.56 eV (77%) too low, the 5 splittings on the surface 0.29 eV (31%) too low and the 3 recombinations 0.28 eV (22%) too high. In rev-vdW-DF2, 29 differences between them of over 0.2 eV (0.87 on average) were 58% off, and 86% had the right sign. So rev-vdW-DF2 missed our pass mark (0.2 eV and 25%, with differences under 50% off and 85% right in sign). RPBE met it. Trends between faces are barely tested. No measured case had a halogen, a precursor or a large ligand, or was on Mo or a silicide. In all 26 whole reactions that were checked against tabulated enthalpies (of metal halides, carbonyls and RuO₄), all four methods put the way from the gaseous precursor to the film too far uphill, by a mean 1.6 to 1.9 eV a molecule (47% to 57% of the mean size). Their spread doesn't show this error, and how it's shared among the steps is unknown."], "members": [{"member": "Al₃Sc(111)", "rev-vdW-DF2": 0.73, "r²SCAN+rVV10": 0.75, "optB88-vdW": 0.73, "RPBE": 0.64}, {"member": "Al₃Ta(110)", "rev-vdW-DF2": 0.98, "r²SCAN+rVV10": 1.07, "optB88-vdW": 1.0, "RPBE": 0.9}, {"member": "Al₃Ti(110)", "rev-vdW-DF2": 0.83, "r²SCAN+rVV10": 0.9, "optB88-vdW": 0.82, "RPBE": 0.8}, {"member": "D0₂₃-ZrAl₃(110)", "rev-vdW-DF2": 0.74, "r²SCAN+rVV10": 0.79, "optB88-vdW": 0.74, "RPBE": 0.6}, {"member": "γ-TiAl(110)", "rev-vdW-DF2": 0.75, "r²SCAN+rVV10": 0.83, "optB88-vdW": 0.75, "RPBE": 0.62}], "agreement": {"margin": 0.05, "all methods but RPBE": {"on_each_member's_sign": {"agree": 5, "disagree": 0}, "on_each_pair's_order": {"agree": 7, "disagree": 0, "too_close_to_tell": 3}}, "all methods": {"on_each_member's_sign": {"agree": 5, "disagree": 0}, "on_each_pair's_order": {"agree": 7, "disagree": 0, "too_close_to_tell": 3}}, "r²SCAN+rVV10 against rev-vdW-DF2": {"on_each_member's_sign": {"agree": 5, "disagree": 0}, "on_each_pair's_order": {"agree": 7, "disagree": 0, "too_close_to_tell": 3}, "mean_difference": 0.062, "mean_absolute_difference_as_percent_of_the_mean_size": 7.7, "mean_absolute_difference_in_changes_between_members_as_percent_of_their_mean_size": 28.8}, "optB88-vdW against rev-vdW-DF2": {"on_each_member's_sign": {"agree": 5, "disagree": 0}, "on_each_pair's_order": {"agree": 7, "disagree": 0, "too_close_to_tell": 3}, "mean_difference": 0.002, "mean_absolute_difference_as_percent_of_the_mean_size": 0.7, "mean_absolute_difference_in_changes_between_members_as_percent_of_their_mean_size": 10.2}, "RPBE against rev-vdW-DF2": {"on_each_member's_sign": {"agree": 5, "disagree": 0}, "on_each_pair's_order": {"agree": 7, "disagree": 0, "too_close_to_tell": 3}, "mean_difference": -0.094, "mean_absolute_difference_as_percent_of_the_mean_size": 11.7, "mean_absolute_difference_in_changes_between_members_as_percent_of_their_mean_size": 45.8}}}]}